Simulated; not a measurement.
{"formula": "TiP2O7", "space_group": "P2_1", "property": "effective masses", "method": {"name": "r²SCAN without spin–orbit coupling or phonons, as the bare bands' conductivity masses, averaged over each edge's carriers at 300 K", "program": "The DFT code and BoltzTraP2 26.3.1"}, "notes": ["A carrier's mass is the harmonic mean over directions.", "The distance to the next band is the least at one k-point, among the states within 0.1 eV of the edge.", "Coordinates of k are in the reciprocal axes of the conventional cell.", "The remaining notes are on the crystal's structure and ground state.", "In a wide-gap oxide of Ti, V, Nb, Ta, Mo or W, the gap in r²SCAN is typically 0 to 15% below the measured edge of absorption, by our tests."], "caution": "Some of these results are doubtful; see the notes after them.", "values": {"electron_mass_mₑ": 5.3, "electron_masses_by_direction_mₑ": {"at 3° from [10−1]": 3.9, "along b": 4.3, "at 24° from [101]": 13}, "electron_density_of_states_mass_mₑ": 4.9, "effective_density_of_conduction_states_at_300_K_per_cm3": 2.7e+20, "conduction_bottom_at": "zone-boundary point k = (0.5, 0, −0.5)", "distance_to_the_next_conduction_band_eV": 0.02, "hole_mass_mₑ": 8.3, "hole_masses_by_direction_mₑ": {"at 4° from a": 4.1, "along b": 14, "at 4° from the normal to the ab plane": 24}, "hole_density_of_states_mass_mₑ": 10, "effective_density_of_valence_states_at_300_K_per_cm3": 8.2e+20, "valence_top_at": "near k = (0.04, 0, 0.37)", "distance_to_the_next_valence_band_eV": 0.0}, "structure": {"cell": {"a": 4.854, "b": 8.003, "c": 7.004, "beta": 105.71}, "sites": [["Ti", "2a", 0.2134, 0, 0.2304], ["P", "2a", 0.2412, 0.7401, 0.6129], ["P", "2a", 0.3899, 0.3157, 0.0039], ["O", "2a", 0.0219, 0.1849, 0.3277], ["O", "2a", 0.1495, 0.442, 0.9517], ["O", "2a", 0.1611, 0.847, 0.4276], ["O", "2a", 0.2815, 0.1399, 0.02], ["O", "2a", 0.4205, 0.8648, 0.779], ["O", "2a", 0.4191, 0.8238, 0.1353], ["O", "2a", 0.4335, 0.5932, 0.5983]], "relaxed_in": "r²SCAN", "starting_structure": "a calculated one from the Materials Project"}, "ground_state": {"method": "r²SCAN", "program": "dft", "energy_above_hull_meV_per_atom": 10, "magnetic_order": "none"}, "notes_on_the_results": {"notes": ["The remaining notes are on the crystal's structure and ground state.", "The crystal lies 10 meV per atom above another structure of this formula, one built by analogy with a form of TiAs₂O₇, in space group P2_1/c."], "on_the_method": {"known_error": "We have no test on bands as narrow as its electrons' and holes', whose masses depend strongly on the functional, and whose real carriers often hop as small polarons."}}, "run_times": {"this_property": ["r²SCAN single point with band energies, 5 runs (20 atoms, 45 k-points): from 10 s (bands at 43 k-points) to 33 s (bands at 320 k-points) on 16 vCPUs (AMD EPYC), summing to 1.8 min.", "r²SCAN single point with band energies (20 atoms, 45 k-points, bands at 1 k-point): 16 s on 4 vCPUs (AMD EPYC).", "BoltzTraP2, band interpolation and Boltzmann transport (20 atoms, 10 bands, 365 irreducible k-points): 7 s on 4 vCPUs (AMD EPYC).", "Together these used 30 vCPU-minutes."]}}